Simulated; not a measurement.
{"formula": "CaCu3O(PO4)3", "space_group": "P2_1/m", "property": "refractive index and optical absorption", "method": {"name": "r²SCAN by independent particles, moved to HSE06's gap, without excitons, local fields, phonons or spin–orbit coupling", "program": "dft", "known_error": "We have no test on magnets, and in our tests on 54 other crystals with direct gaps over 1.2 eV, it missed the refractive index measured below the gap by 3% on average."}, "notes": ["HSE06 can hold up moments and open a false gap in a compound of more than divalent copper that is really a metal.", "The onsets share the error of HSE06's gap. In our tests on nine magnetic oxides of copper, HSE06's gap was always wider than the measured one, by 1.4 eV on average.", "Coordinates of k are in the reciprocal axes of the conventional cell.", "The remaining notes are on the crystal's structure and ground state.", "r²SCAN can choose the wrong magnetic order, or give one to a crystal that really has none."], "caution": "Some of these results are doubtful; see the notes after them.", "structure": {"cell": {"a": 7.534, "b": 6.098, "c": 10.027, "beta": 101.3}, "sites": [["Ca", "2e", 0.345, 0.25, 0.8086], ["Cu", "2a", 0, 0, 0], ["Cu", "2e", 0.2992, 0.25, 0.2462], ["Cu", "2e", 0.7602, 0.25, 0.4281], ["P", "2e", 0.2283, 0.25, 0.491], ["P", "2e", 0.7065, 0.25, 0.1135], ["P", "2e", 0.762, 0.25, 0.7438], ["O", "2e", 0.0686, 0.25, 0.375], ["O", "2e", 0.1505, 0.25, 0.0834], ["O", "2e", 0.4037, 0.25, 0.4311], ["O", "2e", 0.5372, 0.25, 0.007], ["O", "2e", 0.636, 0.25, 0.25], ["O", "2e", 0.8477, 0.25, 0.6176], ["O", "2e", 0.9165, 0.25, 0.8739], ["O", "4f", 0.1793, 0.5413, 0.8871], ["O", "4f", 0.2368, 0.0563, 0.5935], ["O", "4f", 0.3591, 0.5522, 0.2435]], "relaxed_in": "r²SCAN", "starting_structure": "a calculated one from the Alexandria database"}, "values": {"refractive_index_at_long_wavelengths": 2.73, "electronic_permittivity": 7.47, "refractive_index_at_589_nm": 2.58, "refractive_index_at_589_nm_by_polarisation": {"along b": 2.14, "at 30° from a": 1.69, "at 42° from c": 3.73}, "birefringence_at_long_wavelengths": 0.769, "birefringence_at_589_nm": 2.031, "abbe_number": null, "onset_of_direct_absorption_at_1_per_μm_eV": 1.05, "onset_above_band_gap_eV": 0.05, "onset_of_direct_absorption_at_10_per_μm_eV": 1.31, "direct_absorption_at_589_nm_per_μm": 34, "efficiency_of_an_ideal_solar_cell_0.5_μm_thick_by_direct_absorption_percent": 28.4}, "ground_state": {"method": "r²SCAN", "program": "dft", "energy_above_hull_meV_per_atom": 105, "magnetic_order": "antiferromagnetic"}, "notes_on_the_results": {"notes": ["Every transition is moved up by 0.82 eV, which makes the least direct gap 1.03 eV, as in HSE06. The band gap in HSE06 is 1.00 eV, and without phonons nothing is absorbed between the two.", "The transition across r²SCAN's least direct gap, at the zone-boundary point k = (0.5, 0, 0), is forbidden or nearly so: its Kane energy 2|p|²/m is under 0.01 eV. No transition at that point up to 3.0 eV higher has a mean Kane energy of 1 eV.", "Some polarisation reaches 1 per μm at 1.05 eV, and at 1.24 eV all of them do, a spread of 0.19 eV. The first polarisation lies along b and the last at 5° from a, 90° apart. In between, the strongest absorption falls back to 0.79 per μm, at 1.16 eV.", "Up to 8 eV, the mean ε₂, smoothed by 0.1 eV, has peaks of 6.1 at 1.4 eV and 9.7 at 2.0 eV.", "Light of 589 nm lies above the direct gap, so the index there is the real part of a complex one, which we haven't tested and which can change fast with the wavelength. The mean index doesn't rise from 656 nm to 486, where it is 3.61 and 2.06, so it has no Abbe number.", "Sunlight (AM1.5G) offers 48.0 mA/cm² above the band gap of 1.00 eV, of which a film 500 nm thick on a mirror, with no reflection at its front, absorbs 43.3. With only the radiative loss of a perfect absorber with that gap, a film's efficiency would be 28.4%. That is as uncertain as the absorption near the edge.", "The shift exceeds the gap that it corrects, so the strength of the absorption near the edge is uncertain. Where that absorption is strong, the index is uncertain too, even at long wavelengths. In a magnet one shift for all transitions is crude, and those within an ion's own shell, which colour many such crystals, are missing. Local fields, which are strong in a molecule or a molecular ion, would lower the index most along its bonds, and can halve the birefringence.", "The remaining notes are on the crystal's structure and ground state.", "Started from a learned potential's guess instead, DFT relaxes the crystal into another form, with space group P2_1/m and 11.40 Å³ per atom, which is 13 meV per atom lower, and which the energy above the hull doesn't count.", "Against the structure on which the magnetic orders were first compared, the lowest one's relaxation shifts atoms by up to 0.07 Å.", "Without a U, the gap in r²SCAN of a compound with moments on an open d shell can be several times too narrow."]}, "run_times": {"this_property": ["HSE06 single point with band energies (40 atoms, 18 k-points, bands at 8 k-points, spin-polarised): 5.7 min on 16 vCPUs (AMD EPYC).", "r²SCAN single point with independent-particle optics (40 atoms, 240 k-points, 120-point k-mesh for the optics, 275 bands, k·p interpolation between the k-points, spin-polarised): 5.7 min on 16 vCPUs (AMD EPYC).", "r²SCAN single point with independent-particle optics (40 atoms, 240 k-points, 1 k-point for the optics, 55 empty bands, spin-polarised): 7.7 min on 16 vCPUs (AMD EPYC).", "Together these used 5.1 vCPU-hours."]}}